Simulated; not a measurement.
{"subject": "a clean grain boundary", "material": "Zr (hcp)", "boundary": "(22-43)[1-100] symmetric tilt boundary", "method": "Plane-wave PAW DFT in our DFT code, at 0 K, without vibrations or spin–orbit coupling. The cell is a periodic bicrystal of 72 atoms, with two equivalent boundaries about 13 Å apart. r²SCAN relaxed its atoms (to 0.01 eV/Å, from a shaken start in place of the program's test for saddles) and its third vector, with the other two held at r²SCAN's bulk lattice. The boundary's energy is the bicrystal's excess over the perfect crystal, on the same k-points in the plane. The work of separation is the energy to part one boundary into two faces in the same repeat, so it has no plastic work and no larger reconstruction. The faces are as the cut leaves them, and may keep part of the boundary. r²SCAN relaxed the faces on a coarser mesh, and their energy is on the bicrystal's. The values in PBEsol and RPBE are single points on r²SCAN's structures, scaled evenly to each method's own bulk volume. The bicrystal's mesh has 54 k-points, a Gaussian smearing of 0.15 eV is extrapolated to none, and the smooth cutoff's middle is 450 eV in r²SCAN, 450 eV in PBEsol and 450 eV in RPBE. The search for lower electronic states was on for these energies.", "search": "Potentials only proposed the structures. 9,101 trials, many with annealing, varied the grains' slide and the boundary's number of atoms, in repeats of up to 2 coincidence cells. Most ran on the learned potential NEP89, and the learned potential PET-MAD ranked the best. The first two searches, which were independent, ended on the same energy. r²SCAN relaxed 6 candidates, and this is the lowest that ended soundly, or the simplest within 0.003 J/m² plus 0.7% of it. The cut is the weakest that the potential found among 63 flat and wavy ones, with the two weakest compared in r²SCAN.", "lab_check": "This sort missed its lab check, of clean boundaries in metals. The median of three of our higher-energy boundaries stood for a polycrystal. The energies were measured hot, and ours are at 0 K. Works of separation are unchecked.", "our_tests": "These are of samples from all our crystals. Of 62 boundaries searched again, about three times as long and from other seeds, 4 fell by 3 to 5% in energy and no other by over 1%. In 30, grains 1.7 times as thick changed the energy by 1.3% on average (at most 6.5%), and the excess volume by 0.03 Å (10% of its mean). Relaxing 13 again, with no symmetry and the program's own tolerances and test for saddles, left 12 within 0.5%, while one grain of the other transformed. On six, VASP's r²SCAN was within 3% of our DFT code's in the work of separation, and in the energy within 4%, or 0.003 J/m² for a twin of 0.02.", "doubts": ["In our r²SCAN single points the ω phase lies about 15 meV an atom below hcp, so an ω-like core would be favoured.", "Some of these results are doubtful; see the notes after them."], "geometry": {"relation": "The upper grain is the lower one turned by 180° about the boundary's normal.", "disorientation_deg": 50, "lower_grain's_directions": {"x": "[1-100]", "y": "[11-2-4]"}, "r²SCAN_lattice_constants_A": [3.245, 3.245, 5.154], "in_series": ["symmetric tilt about [1-100], at 130° (the tilt angle, which is 0° on (0001))", "twins by 180° about the boundary's normal"]}, "boundary_energy_J_m2": {"r²SCAN": 0.611, "PBEsol": 0.55, "RPBE": 0.573}, "work_of_separation_J_m2": {"r²SCAN": 3.11, "PBEsol": 3.28, "RPBE": 2.68}, "agreement": "The methods agree on the sign of the boundary's energy, and span 10% of r²SCAN's value. The methods agree on the sign of the work of separation, and span 19% of r²SCAN's value.", "r²SCAN_plain_faces": {"about": "r²SCAN relaxed the perfect crystal's slab, 14 Å thick or more and in its smallest repeat, at the flat cut on this plane that the potential found weakest. Where the grains' planes differ, it's the mean of their two slabs. The work to those faces is the work of that cleaving less the boundary's energy.", "work_of_cleaving_the_perfect_crystal_J_m2": 3.71, "work_of_separation_to_those_faces_J_m2": 3.1}, "r²SCAN_form": {"about": "A bond joins atoms within 3.9 Å. An atom is disturbed if its nearest shells, of twelve or more atoms, lie, as a root mean square, over a tenth of the shortest bond from their places in either grain. A hole's radius is the distance from its middle to the nearest nucleus. Counts are for one boundary.", "excess_volume_A3_per_A2": 0.07, "repeat_in_coincidence_cells": 1, "repeat's_area_A2": 64.1, "the_boundary's_plane_is": "a glide plane", "disturbed_atoms_per_nm2": 28.1, "net_bonds_missing_per_nm2": 1.6, "bonds_cut_in_separation_per_nm2": 40.6, "shortest_distances_A": {"bicrystal": {"Zr–Zr": 2.88}, "bulk": {"Zr–Zr": 3.19}}, "roomiest_hole's_radius_A": {"bicrystal": 2.25, "bulk": 2.27}}, "r²SCAN_sites": {"about": "The 12 most disturbed of the boundary's unlike sites, and then the bulk's.", "columns": ["element", "height_over_the_boundary_A", "in_each_repeat", "bonds", "shortest_bond_A", "mean_bond_A", "voronoi_volume_A3"], "rows": [["Zr", 0.91, 2, 12, 3.01, 3.36, 25.8], ["Zr", 0.62, 2, 12, 2.88, 3.22, 22.3], ["Zr", 0.72, 2, 11, 3.01, 3.24, 24.5], ["Zr", 0.69, 2, 12, 2.98, 3.22, 23.2], ["Zr", 2.0, 2, 12, 2.88, 3.21, 22.2], ["Zr", 2.83, 2, 10, 2.97, 3.15, 23.6], ["Zr", 2.21, 2, 13, 3.02, 3.34, 25.2], ["Zr", 2.1, 2, 12, 3.06, 3.23, 23.6], ["Zr", 4.13, 2, 13, 3.04, 3.3, 23.9], ["Zr", 3.4, 2, 12, 3.09, 3.2, 23.0], ["Zr", 3.75, 2, 12, 3.09, 3.24, 23.9], ["Zr", 3.53, 2, 12, 3.09, 3.23, 23.7], ["Zr", "bulk", null, 12, 3.19, 3.22, 23.5]]}, "r²SCAN_other_forms": [{"repeat_in_coincidence_cells": 1, "boundary_energy_J_m2": 0.627, "excess_volume_A3_per_A2": 0.04}, {"repeat_in_coincidence_cells": 1, "boundary_energy_J_m2": 0.632, "excess_volume_A3_per_A2": 0.08}], "r²SCAN_structure": {"about": "The relaxed bicrystal, in Cartesian Å. One boundary lies at z = 13.28, and the other at about 0.", "cell": [[5.621, 0.0, 0.0], [2.81, 11.4, 0.0], [0.0, 0.0, 26.553]], "atoms": ["Zr 6.11 3.85 0.62", "Zr 1.73 6.71 0.69", "Zr 6.64 9.78 0.72", "Zr 4.10 1.37 0.91", "Zr 3.73 4.95 2.00", "Zr 4.60 7.97 2.10", "Zr 3.79 11.00 2.21", "Zr 1.86 2.42 2.83", "Zr 6.42 5.55 3.40", "Zr 7.51 8.53 3.53", "Zr 3.76 0.07 3.75", "Zr 4.70 3.00 4.13", "Zr 3.69 6.24 4.76", "Zr 4.65 9.23 4.95", "Zr 0.96 0.77 5.33", "Zr 1.87 3.77 5.69", "Zr 6.52 6.93 6.20", "Zr 7.45 9.90 6.48", "Zr 3.79 1.50 6.79", "Zr 4.72 4.47 7.08", "Zr 3.75 7.63 7.59", "Zr 4.66 10.63 7.95", "Zr 0.97 2.16 8.33", "Zr 1.93 5.16 8.51", "Zr 6.54 8.40 9.15", "Zr 7.48 11.33 9.53", "Zr 3.73 2.87 9.75", "Zr 4.82 5.85 9.88", "Zr 3.76 8.98 10.44", "Zr 1.83 0.40 11.07", "Zr 1.02 3.43 11.17", "Zr 1.89 6.45 11.27", "Zr 7.14 10.03 12.37", "Zr 4.60 1.62 12.56", "Zr 3.89 4.69 12.59", "Zr 5.13 7.55 12.66", "Zr 2.32 7.55 13.89", "Zr 6.70 4.69 13.96", "Zr 1.79 1.62 13.99", "Zr 4.33 10.03 14.18", "Zr 4.70 6.45 15.28", "Zr 3.84 3.43 15.38", "Zr 4.64 0.40 15.48", "Zr 6.57 8.98 16.11", "Zr 2.01 5.85 16.68", "Zr 0.92 2.87 16.81", "Zr 4.67 11.33 17.02", "Zr 3.73 8.40 17.41", "Zr 4.74 5.16 18.04", "Zr 3.78 2.16 18.22", "Zr 7.47 10.63 18.61", "Zr 6.56 7.63 18.97", "Zr 1.91 4.47 19.47", "Zr 0.98 1.50 19.76", "Zr 4.64 9.90 20.07", "Zr 3.71 6.93 20.36", "Zr 4.68 3.77 20.86", "Zr 3.77 0.77 21.22", "Zr 7.46 9.23 21.61", "Zr 6.50 6.24 21.79", "Zr 1.89 3.00 22.42", "Zr 0.95 0.07 22.81", "Zr 4.70 8.53 23.02", "Zr 3.61 5.55 23.15", "Zr 4.67 2.42 23.72", "Zr 6.60 11.00 24.35", "Zr 7.41 7.97 24.45", "Zr 6.55 4.95 24.55", "Zr 1.29 1.37 25.65", "Zr 3.83 9.78 25.84", "Zr 4.54 6.71 25.87", "Zr 3.30 3.85 25.94"]}, "notes_on_the_results": {"doubts": ["The grains are distorted even in their middles (an atom's neighbours lie up to 0.16 Å from their places), so the two boundaries interact. ", "Its other forms may differ from it only in their grains' thickness.", "50% of the cell's atoms fit neither grain, so this is a wide layer, perhaps of another phase, whose energy needn't be a sharp boundary's and may depend on the cell.", "In r²SCAN the cleaved cell is spin-polarised."]}, "run_times": ["search for the boundary's low forms, on the learned potential NEP89 (in LAMMPS) and the learned potential PET-MAD, 4 runs: 754 to 1,010 s each on 16 vCPUs (AMD EPYC).", "r²SCAN relaxation of the bulk, in our DFT code (2 atoms): 30 s on 16 vCPUs (AMD EPYC).", "r²SCAN relaxation of one form of the boundary, with single points of it and of the perfect crystal, in our DFT code, 4 runs (72 to 74 atoms): 262 to 368 s each on 16 vCPUs (AMD EPYC, AMD EPYC 9R45).", "r²SCAN relaxation of one form of the boundary, with single points of it and of the perfect crystal, in our DFT code (142 atoms): 508 s on 32 vCPUs (AMD EPYC).", "r²SCAN relaxation of one form of the boundary, with single points of it and of the perfect crystal, in our DFT code (72 atoms): 25 s on one H100.", "r²SCAN single points of the bicrystal and the perfect crystal, in our DFT code (72 atoms): 1,467 s on 16 vCPUs (Intel Xeon).", "search for the weakest cut, on the learned potential PET-MAD (72 atoms): 79 s on 16 vCPUs (AMD EPYC).", "r²SCAN relaxation and single point of the cleaved cell, in our DFT code, 2 runs (72 atoms): 9,970 to 26,838 s each on 16 vCPUs (Intel Xeon).", "PBEsol relaxation of the bulk, in our DFT code (2 atoms): 18 s on 16 vCPUs (AMD EPYC).", "PBEsol single points of the bicrystal and the perfect crystal, in our DFT code (72 atoms): 21 s on one H100.", "PBEsol single point of the cleaved cell, in our DFT code (72 atoms): 37 s on one H100.", "RPBE relaxation of the bulk, in our DFT code (2 atoms): 19 s on 16 vCPUs (AMD EPYC).", "RPBE single points of the bicrystal and the perfect crystal, in our DFT code (72 atoms): 31 s on one H100.", "RPBE single point of the cleaved cell, in our DFT code (72 atoms): 48 s on one H100.", "r²SCAN single points of the bicrystal and the perfect crystal, in our DFT code, 2 runs (72 atoms): 47 to 74 s each on one H100.", "search for the perfect crystal's weakest flat cut, on the learned potential PET-MAD (40 atoms): 24 s on 8 vCPUs (Intel Xeon).", "r²SCAN relaxation and single point of the cleaved cell, in our DFT code (40 atoms): 120 s on one H100."]}